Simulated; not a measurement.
{"formula": "SnS", "space_group": "P-1", "property": "band gap", "method": {"name": "HSE06, without phonons or spin–orbit coupling, but for the values that name the coupling", "program": "dft", "known_error": "In our tests on 150 semiconductors to which it gave 1 to 4 eV, HSE06 missed the measured gap by 0.3 eV on average, and was up to about 1 eV too narrow in ionic ones."}, "notes": ["HSE06's band edges were sought on its k-mesh, at points where the ground state's bands lie at or near their edges, and where its own levels pointed to a narrower gap. So a place that symmetry doesn't fix is usually taken from those bands, and is only rough.", "The change that spin–orbit coupling makes to the gap is from HSE06 made self-consistent with it.", "Coordinates of k are in the reciprocal axes of the conventional cell."], "structure": {"cell": {"a": 5.819, "b": 5.918, "c": 6.058, "alpha": 77.24, "beta": 77.13, "gamma": 89.79}, "sites": [["Sn", "2i", 0.2207, 0.4695, 0.2477], ["Sn", "2i", 0.2765, 0.0718, 0.7425], ["S", "2i", 0.2009, 0.9203, 0.1925], ["S", "2i", 0.3005, 0.5074, 0.804]], "relaxed_in": "r²SCAN+rVV10", "starting_structure": "a calculated one from the Alexandria database"}, "values": {"band_gap_eV": 1.02, "gap_type": "indirect", "valence_top_at": "near k = (0.42, 0.42, 0.66)", "conduction_bottom_at": "zone-boundary point k = (0, 0, 0.5)", "least_direct_gap_eV": 1.55, "least_direct_gap_at": "near k = (0.31, −0.33, 0.49)", "band_gap_with_spin_orbit_eV": 1.0, "least_direct_gap_with_spin_orbit_eV": 1.52}, "measured": ["Measured on SnS (Pnma): band gap 1.07 eV.", "Measured on SnS (orthorhombic, distorted NaCl): band gap 1.09 eV (300 K, direct).", "Measured on SnS (orthorhombic, Pnma): smallest direct gap 1.3 eV.", "Measured on SnS (alpha-SnS, orthorhombic Pnma): smallest direct gap 1.39 eV (single crystal, 27 K, spectroscopic ellipsometry)."], "ground_state": {"method": "r²SCAN+rVV10", "program": "dft", "energy_above_hull_meV_per_atom": 17, "band_gap_eV": 0.74, "band_gap_with_spin_orbit_eV": 0.72, "magnetic_order": "none"}, "notes_on_the_results": {"notes": ["The remaining notes are on the crystal's structure and ground state.", "The crystal lies 17 meV per atom above another structure of this formula, a measured one (COD 8104281) in space group Pnma."]}, "run_times": {"this_property": ["HSE06 single point with band energies, 2 runs (8 atoms): 10 s (18 k-points, bands at 2 k-points) and 32 s (100 k-points, bands at 11 k-points) on 16 vCPUs (AMD EPYC).", "HSE06+SOC single point with band energies (8 atoms, 18 k-points, bands at 2 k-points): 55 s on 16 vCPUs (AMD EPYC).", "Together these used 26 vCPU-minutes."]}}